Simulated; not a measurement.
{"formula": "Sr4Hf3O10", "space_group": "I4/mmm", "property": "relaxed structure and formation energy", "method": {"name": "r²SCAN", "program": "dft", "known_error": "On oxides and halides in our tests, it missed measured formation enthalpies by 0.07 eV per atom and volumes by 1% on average. Its competing phases and elements may have used one too. Put on one zero, their energies agreed within 0.13 meV per atom in nine of ten, but about one magnetic run in fifty ended in another state."}, "notes": ["A learned potential took the relaxation's first steps, and DFT finished it. No distortion of lower symmetry was looked for, except any that an order of spins or orbitals brings, so the crystal may be unstable against one.", "The values with spin–orbit coupling rest on a further run, with no atom moved. All the others leave it out.", "The hull is built from a list of measured and predicted phases of these elements, in the same method. Most of those were relaxed by a learned potential and then loosely by DFT, which in a few left the potential's cell as it was.", "In our tests the cohesive energies of 22 transition metals missed by 0.4 eV per atom on average, and a compound carries its elements' errors in proportion.", "A label such as Sr1 counts that element's sites, in the structure's order.", "The formation energy is relative to fcc Sr (ferromagnetic in r²SCAN, unlike the real metal; the moments lower that metal by about 8 meV per Sr atom), hcp Hf and O₂ molecules.", "The gap in r²SCAN is typically 20 to 30% too narrow, by our tests."], "values": {"formation_energy_eV_per_atom": -3.542, "energy_above_hull_meV_per_atom": 30, "cohesive_energy_eV_per_atom": 6.76, "band_gap_eV": 4.3, "gap_is_direct": false, "least_direct_gap_eV": 4.46, "density_g_per_cm3": 7.05, "volume_Å3_per_atom": 14.48, "magnetic_order": "none", "formation_energy_with_spin_orbit_eV_per_atom": -3.541, "band_gap_with_spin_orbit_eV": 4.27, "least_direct_gap_with_spin_orbit_eV": 4.37, "dimensions_of_bonding": 3, "is_polar": false, "nearest_neighbours_Å": {"Hf–O": 2.06, "Sr–O": 2.4}, "neighbours": {"Sr1": "9 O (1 at 2.40, 4 at 2.76 and 4 at 2.92 Å)", "Sr2": "12 O (4 at 2.89, 4 at 2.91 and 4 at 2.92 Å) [SrO₁₂ cuboctahedron]", "Hf1 and Hf2": "6 O at 2.06 to 2.09 Å [HfO₆ octahedron]", "O1, O2 and O4": "2 Hf at 2.06 to 2.09 Å (178 to 180° apart) and 4 Sr at 2.76 to 2.92 Å", "O3": "1 Hf at 2.06 Å and 5 Sr (1 at 2.40 and 4 at 2.92 Å)"}, "shortest_distances_of_other_pairs_Å": {"Sr–Hf": 3.42, "Sr–Sr": 3.92}, "lowest_mixture_of_other_formulas": [{"formula": "SrHfO3", "space_group": "Pnma", "share_of_atoms": 0.882, "formation_energy_eV_per_atom": -3.652, "structure_is_from": "the Materials Project"}, {"formula": "SrO", "space_group": "Fm-3m", "share_of_atoms": 0.118, "formation_energy_eV_per_atom": -2.976, "structure_is_from": "the Materials Project"}], "energy_above_that_mixture_meV_per_atom": 30}, "structure": {"cell": {"a": 4.112, "c": 29.121}, "sites": [["Sr", "4e", 0, 0, 0.2957], ["Sr", "4e", 0, 0, 0.4303], ["Hf", "2a", 0, 0, 0], ["Hf", "4e", 0, 0, 0.1424], ["O", "4c", 0, 0.5, 0], ["O", "4e", 0, 0, 0.0708], ["O", "4e", 0, 0, 0.2132], ["O", "8g", 0, 0.5, 0.1409]], "relaxed_in": "r²SCAN", "before_relaxation": {"source": "a calculated one from the Materials Cloud three-dimensional crystals database, as copied in the data set Massive Atomic Diversity", "space_group": "I4/mmm", "cell": {"a": 4.09, "c": 28.923}, "sites": [["Sr", "4e", 0, 0, 0.2958], ["Sr", "4e", 0, 0, 0.4302], ["Hf", "2a", 0, 0, 0], ["Hf", "4e", 0, 0, 0.1426], ["O", "4c", 0, 0.5, 0], ["O", "4e", 0, 0, 0.0708], ["O", "4e", 0, 0, 0.2135], ["O", "8g", 0, 0.5, 0.141]]}}, "notes_on_the_results": {"notes": ["Through its 9 O, Sr1 shares faces with 5 Sr and 4 Hf, edges with 4 Sr, and corners with 8 Sr and 1 Hf. Through its 12 O, Sr2 shares faces with 6 Sr and 8 Hf, and corners with 12 Sr. Through its 6 O, Hf1 shares faces with 8 Sr, and corners with 6 Hf (Hf–O–Hf 180°). Through its 6 O, Hf2 shares faces with 8 Sr, and corners with 1 Sr and 5 Hf (Hf–O–Hf 178 to 180°).", "Another structure of this formula, one from the Materials Project in space group Cmce, lies 20 meV per atom below the crystal. That structure has a formation energy of −3.562 eV per atom and 14.3 Å³ per atom, and is listed with 34 atoms in its primitive cell. On its own mesh of k-points, that structure's gap is 4.8 eV in r²SCAN.", "The relaxed crystal is itself among the listed phases, one built by analogy with a form of Sr₄Ti₃O₁₀.", "No moments survive from a start with parallel spins.", "The band gap is indirect, from the zone-boundary point k = (0.5, 0.5, 0) to Γ. The least direct gap lies at Γ. Here k is in the reciprocal axes of the conventional cell."]}, "run_times": {"relaxation_and_ground_state": ["r²SCAN single point, 3 runs (17 atoms): from 6 s (25 k-points) to 12 s (49 k-points, spin-polarised) on 4 vCPUs (AMD EPYC), summing to 29 s.", "r²SCAN relaxation (17 atoms, 49 k-points, 4 steps): 10 s on 4 vCPUs (AMD EPYC).", "r²SCAN single point with band energies, 2 runs (17 atoms, 49 k-points): 7 s (bands at 7 k-points) and 12 s (bands at 34 k-points) on 4 vCPUs (AMD EPYC).", "r²SCAN+SOC single point with band energies (17 atoms, 25 k-points, bands at 9 k-points): 7 s on 16 vCPUs (AMD EPYC).", "Together these used 5.7 vCPU-minutes."]}}